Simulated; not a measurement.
{"formula": "Hg4Te3S", "space_group": "P-4m2", "property": "Seebeck coefficient against doping and temperature", "of": {"carriers": "electrons"}, "method": {"name": "Boltzmann equation at a constant relaxation time, on r²SCAN's bands with spin–orbit coupling and without rVV10", "program": "The DFT code and BoltzTraP2 26.3.1", "known_error": "In our tests on six undoped semimetals at 300 K, it had the wrong sign in four, and missed the measured coefficients by 9 to 177 μV/K. In later tests with the DFT code on ScAs and WSi₂, whose bands overlap by over 1 eV, it had the right signs, and missed their small coefficients by up to 7 μV/K. In our tests on 18 doped crystals with gaps under 1 eV in r²SCAN, it missed 76 measured coefficients by 24 μV/K in the median, and nine in ten by under 100. Our checks add no k-points between the lines that a note describes, so a value can occasionally be off by several times what they show, above all where many bands cross near an edge, as in a supercell."}, "notes": ["The undoped values hang on the gap, and the coefficient above all on the assumption that electrons and holes have the same relaxation time.", "Each mass is that of one parabolic band with as many electrons and the same conductivity or Seebeck coefficient. Those are of the electrons alone, and count the undoped crystal's own among them.", "The values without an axis are for grains of all orientations side by side.", "While one sign of carrier conducts, the coefficient depends on how the relaxation time changes with energy, and not on its length. The second set of values has scattering in proportion to the density of states, which in doped crystals missed measurements by more, nearly always falling short, and sometimes had the wrong sign.", "Doping only moves the Fermi level in the static crystal's bands, which is crude at 10²¹ per cm³. Phonon drag and polarons are left out, and whether the crystal can be so doped or so heated isn't calculated."], "caution": "Some of these results are doubtful; see the notes after them.", "values": {"net_doping_per_cm3": [1e+18, 1e+19, 1e+20, 1e+21], "seebeck_coefficient_microvolt_per_K": {"300 K": [-80, -87, -25, null], "600 K": [-64, -94, -52, null], "900 K": [-61, -80, -84, null]}, "seebeck_coefficient_with_scattering_by_density_of_states_microvolt_per_K": {"300 K": [-131, -60, -1, null], "600 K": [-107, -84, -4, null], "900 K": [-92, -81, -11, null]}, "seebeck_coefficient_by_axis_microvolt_per_K": {"a": {"300 K": [-95, -85, -24, null], "600 K": [-58, -90, -51, null], "900 K": [-45, -68, -84, null]}, "c": {"300 K": [-46, -92, -26, null], "600 K": [-78, -104, -54, null], "900 K": [-100, -109, -84, null]}}, "conductivity_over_relaxation_time_1e18_per_ohm_m_s": {"300 K": [0.64, 1.8, 12, null], "600 K": [1.9, 2.5, 11, null], "900 K": [3.4, 3.8, 11, null]}, "conductivity_over_relaxation_time_by_axis_1e18_per_ohm_m_s": {"a": {"300 K": [0.67, 1.9, 12, null], "600 K": [2.0, 2.6, 11, null], "900 K": [3.6, 4.0, 11, null]}, "c": {"300 K": [0.59, 1.6, 11, null], "600 K": [1.7, 2.2, 11, null], "900 K": [3.0, 3.4, 11, null]}}, "undoped_seebeck_coefficient_microvolt_per_K": {"300 K": -56, "600 K": -58, "900 K": -59}, "undoped_seebeck_coefficient_with_scattering_by_density_of_states_microvolt_per_K": {"300 K": -136, "600 K": -109, "900 K": -93}, "undoped_seebeck_coefficient_by_axis_microvolt_per_K": {"a": {"300 K": -75, "600 K": -52, "900 K": -42}, "c": {"300 K": -14, "600 K": -73, "900 K": -98}}, "undoped_conductivity_over_relaxation_time_1e18_per_ohm_m_s": {"300 K": 0.59, "600 K": 1.8, "900 K": 3.4}, "undoped_conductivity_over_relaxation_time_by_axis_1e18_per_ohm_m_s": {"a": {"300 K": 0.61, "600 K": 1.9, "900 K": 3.6}, "c": {"300 K": 0.56, "600 K": 1.7, "900 K": 3.0}}, "undoped_carriers_of_each_sign_per_cm3": {"300 K": 2.3e+18, "600 K": 8.6e+18, "900 K": 1.8e+19}, "fermi_level_above_the_conduction_band_bottom_eV": {"300 K": [0.02, 0.09, 0.4, null], "600 K": [0.06, 0.1, 0.39, null], "900 K": [0.1, 0.12, 0.37, null]}, "conductivity_mass_in_electron_masses": {"300 K": [0.15, 0.16, 0.24, null], "600 K": [0.17, 0.17, 0.25, null], "900 K": [0.19, 0.2, 0.26, null]}, "seebeck_mass_in_electron_masses": {"300 K": [0.16, 0.15, 0.18, null], "600 K": [0.15, 0.15, 0.19, null], "900 K": [0.16, 0.16, 0.22, null]}, "highest_power_factor_over_relaxation_time_1e10_W_per_m_K2_s": {"300 K": 1.4, "600 K": 3.8, "900 K": 11}, "doping_at_that_power_factor_per_cm3": {"300 K": 9e+18, "600 K": 2e+20, "900 K": 2e+20}, "seebeck_coefficient_at_that_power_factor_microvolt_per_K": {"300 K": -93, "600 K": -48, "900 K": -80}, "with_a_coefficient_of_at_least_100_microvolt_per_K": {"highest_power_factor_over_relaxation_time_1e10_W_per_m_K2_s": {"300 K": 1.4}, "doping_at_that_power_factor_per_cm3": {"300 K": 7e+18}, "seebeck_coefficient_at_that_power_factor_microvolt_per_K": {"300 K": -100}}, "gap_of_these_bands_eV": 0.02}, "structure": {"cell": {"a": 4.521, "c": 12.639}, "sites": [["Hg", "2g", 0, 0.5, 0.1328], ["Hg", "2g", 0, 0.5, 0.6036], ["Te", "1a", 0, 0, 0], ["Te", "2f", 0.5, 0.5, 0.2648], ["S", "1d", 0, 0, 0.5]], "relaxed_in": "r²SCAN+rVV10", "starting_structure": "a calculated one, made by putting other elements into a structure from the Materials Project or the Crystallography Open Database and relaxing it with the learned potential PET-OMat"}, "ground_state": {"method": "r²SCAN+rVV10", "program": "dft", "energy_above_hull_meV_per_atom": 30, "magnetic_order": "none"}, "notes_on_the_results": {"notes": ["The undoped crystal's own electrons and holes change the coefficient by 10 μV/K or more up to 10¹⁸ per cm³ at 300 K, up to 10¹⁹ at 600 K and up to 10¹⁹ at 900 K, and the second set's often at heavier doping and lower temperature too. Those values hang on the gap, and on giving electrons and holes the same relaxation time. r²SCAN usually makes a gap too narrow.", "The bands have a gap of 0.02 eV, against a gap or overlap of under 0.05 eV without spin–orbit coupling. A narrow gap or an overlap can change much with the method, and these results with it.", "The sums count the calculated bands' states within 1.2 eV of the band edges, with BoltzTraP2's limit on the Fermi function's argument (fd._FD_XMAX) set to 60. For the second set, our script finds the mean squared velocity at each energy in bins of 0.005 meV, on up to eight randomly shifted k-meshes.", "BoltzTraP2 interpolated the bands from 380 k-points that symmetry leaves distinct, and misses further points near the edges by about 1 meV. The crystal's lattice planes lie up to 12.6 Å apart, so each k-point near a band edge was put on a line of 16 across the zone, at right angles to those planes. As a check, the sums were repeated with lines of half as many, and with a Fourier series that is smoother from one line to the next, and on a coarser mesh of the interpolated bands, each time with other random shifts. That changes the given tables of Seebeck coefficients and conductivities by 3% or less, with a coefficient's size taken as at least 86 μV/K and at most 500.", "If the real crystal has a gap, even HSE06 may leave it too narrow or closed, since the structure was relaxed without one, which can move the bonds that set it.", "A null Seebeck coefficient at one doping is where the Fermi level would lie over 0.5 eV beyond the gap, which wasn't calculated.", "The highest power factor is sought among the dopings of 10¹⁷ to 10²¹ per cm³ that give the coefficient the carriers' own sign, and leave the Fermi level within 0.5 eV of the gap. At 600 and 900 K it is still rising at one of those limits. At 300, 600 and 900 K its coefficient is under 100 μV/K in size, so the carriers' own conduction of heat would leave a poor thermoelectric.", "The remaining notes are on the crystal's structure and ground state.", "The ground state's bands, in r²SCAN+rVV10, touch or overlap only slightly, and that functional can close a real gap."]}, "run_times": {"this_property": ["r²SCAN single point, 2 runs (8 atoms): 13 s (32 k-points) and 26 s (384 k-points) on 4 vCPUs (AMD EPYC).", "r²SCAN single point with band energies, 2 runs (8 atoms, 196 k-points): 13 s (bands at 111 k-points) and 18 s (bands at 288 k-points) on 16 vCPUs (AMD EPYC).", "r²SCAN single point with band energies (8 atoms, 196 k-points, bands at 3 k-points): 30 s on 4 vCPUs (AMD EPYC).", "r²SCAN+SOC single point with band energies, 5 runs (8 atoms, 196 k-points): from 28 s (bands at 25 k-points) to 3.4 min (bands at 235 k-points) on 16 vCPUs, summing to 6.0 min.", "BoltzTraP2, band interpolation and Boltzmann transport, 4 runs (8 atoms, 12 bands): from 24 s (244 irreducible k-points) to 33 s (380 irreducible k-points) on 4 vCPUs (AMD EPYC), summing to 1.8 min.", "Together these used 1.9 vCPU-hours."]}}